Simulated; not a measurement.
{"film": "amorphous In–Ga–Zn oxide (In:Ga:Zn = 2:1:1)", "defect": "one H in an oxygen vacancy", "method": "Plane-wave PAW DFT in VASP 6.6.1, with the potentials In_d, Ga_d_GW, Zn, O and H, at 450 eV, in a periodic amorphous cell of about 72 metal atoms, made self-consistent at the one k-point (¼, ¼, ¼). Each run begins with a rough one in PBEsol, which in a charged cell gives a BRMIX warning, as it starts from neutral atoms. Every run is a single point at a structure that r²SCAN relaxed in our DFT code, in a cell that a learned potential had quenched. A defect's structure is a minimum from a search about one site. It needn't be the lowest there, nor its charge the stable one. The cell has one defect for about 100 O, and a uniform background cancels any charge. Its O are matched to the perfect film's by the least movement, which also names any vacant site, and a distance from the defect is from the nearest of that site and its H. r²SCAN and LAK are meta-GGAs, and HSE06 is a screened hybrid. A shift is a core electron's binding energy, as XPS sees it, less its element's mean in the perfect cell. An initial-state shift has no hole, and is that of the depth of r²SCAN's 1s level, for the metals too. A shift with the hole comes from the cost in total energy of taking an electron from one atom's O 1s, In 3d, Ga 2p or Zn 2p shell and out of the cell, while the valence electrons relax, without spin, and the atoms and the other core electrons are held. That cost less the 1s level's depth is set against its mean over eight O, or two atoms of that metal, drawn at random from the perfect cell, and the difference is added to the initial-state shift. A defect's cell is aligned with the perfect one on the levels of the half of the atoms that lie furthest from the defect. The atoms described are any hydroxyl's O, the nearest metal to any H on metal and, where electrons are trapped, the nearby metal or pair of metals whose spheres gain most s electrons in r²SCAN. Beside an H, those must also match the metals that hold the electrons in our DFT code. If that leaves no O or no metal, the most changed one is added, which is that within 4 Å whose 1s level the defect moves most, up or down. In, Ga and Zn count as bonded to O within 2.65, 2.35 and 2.5 Å, and to H within 2.45, 2.2 and 2.25, and H to O within 1.3.", "film's_making": "The film is modelled by 8 cubic, periodic and stoichiometric cells of 171 atoms, with no surface and no hydrogen of their own. A learned potential cooled each from a melt, at 10 K/ps from 1,900 to 700 K, at no pressure. r²SCAN relaxed the cells to zero pressure, though a cube keeps a shear stress of about 1 GPa, and aged them: it put a vacancy (neutral, and +2) or a proton at each O, or a hydride beside each metal atom, relaxed, undid that and relaxed again, and kept any form that was over 0.04 eV lower with no O–O or metal–metal bond. A wider search can still find lower ones. A sputtered or ALD film isn't made so, and its structure may differ.", "known_errors": "An initial-state shift can have the wrong sign beside a defect: in our first 450 or so defects, r²SCAN's hole added 0.4 to 1.0 eV at a hydroxyl, and took 0.3 to 1.0 eV from a metal with trapped electrons, 0.2 ± 0.1 from a hydride's metal and 0.1 ± 0.2 from an O beside a vacancy. Beside a charged defect that was alone, with no free carriers, the shifts would be roughly 0.2 eV higher for each positive charge and lower for each negative one, which can be 100% of them, and that isn't added. The few drawn atoms leave the zero of the shifts with a hole unsure by about 0.04 eV, or 8% of a shift of 0.5 eV. In five defects' cells, a cutoff of 600 eV or four k-points moved r²SCAN's shifts by at most 0.01 eV, or 2% of their mean size. Between gases, such shifts were within about 5% of those of PySCF with all electrons, though each metal had only two or three gases. No larger cell was tried, and no second code has repeated a film.", "lab_check": "Against hydroxyls' measured O 1s shifts in eight crystalline hydroxides and oxyhydroxides, r²SCAN's were 14% (0.16 eV) off on average, mostly too small, which passes our bar of 25%. LAK's and HSE06's were 12% off. In amorphous InGaZnO₄, ZnGa₂O₄ and ZnAl₂O₄, seven separations of O 1s from a metal's line, less the same in that metal's own oxide, were 92% (0.23 eV) off in r²SCAN, which misses that bar, though the sources themselves scatter by 0.1 to 0.3 eV. The shifts of metal–metal bonds in GaSe and InSe had the right sign and were 33% too small, but are too few for a test. No shift at a vacancy or a hydride was checked.", "series": "XPS shifts: single H atoms in oxygen vacancies in amorphous In–Ga–Zn oxide (In:Ga:Zn = 2:1:1)", "cell": {"name": "cell 7, site 149", "atoms_with_no_defect": "In36 Ga18 Zn18 O99", "side_Å": 13.11, "film's_density_g/cm³": 6.1}, "charge": "+1", "hydrogen_is": "H on metal", "metals_about_the_vacant_site_in_the_perfect_film": "In3Zn", "atoms_within_4_Å_of_the_defect_or_described_below,_by_their_numbers_in_this_cell,_xyz_in_Å": "the vacant site: -0.07 -0.03 0.10; H 170: 0.00 0.00 0.00; In 21: 1.77 -0.31 -0.07; In 33: -0.01 2.28 0.92; O 120: -1.95 1.49 0.61; Zn 67: -1.77 0.10 2.06; In 28: -0.51 -1.91 -1.80; O 161: 1.11 -2.38 -0.58; O 160: -0.05 0.55 2.74; O 76: 1.95 1.83 0.39; O 108: 0.56 -0.37 -2.74; O 92: -2.44 -1.12 -1.38; O 78: 0.00 2.68 -1.51; O 148: 2.52 -1.10 1.74; In 32: -3.15 0.78 -0.90; Zn 71: 1.08 -1.00 3.14; O 80: -2.77 -1.44 1.72; O 134: 3.31 -0.62 -1.46; O 84: 0.33 -2.72 2.61; Zn 57: -1.51 -2.94 2.29; In 29: 2.11 2.99 -1.51; In 1: 1.78 -3.37 1.28", "about_this_form": ["The film doesn't go back once this defect is undone, so its changes include a lasting rearrangement."], "atoms": [{"line": "O 1s of atom 160", "is": "the most changed O within 4 Å", "neighbours_(and_how_many_O_each_metal_has)": "Zn at 1.90 Å (4 O), Zn at 1.96 Å (4 O), In at 2.15 Å (5 O), In at 2.51 Å (6 O)", "from_the_defect_Å": 2.7, "in_the_perfect_film": "Zn at 1.89 Å (4 O), Zn at 1.89 Å (4 O), In at 2.06 Å (5 O)", "moved_from_there_Å": 0.41, "initial-state_shift_in_r²SCAN_eV": 0.24, "of_which_the_change_from_the_perfect_film_eV": 0.73, "shift_with_the_hole_eV": {"r²SCAN": 0.1, "LAK": 0.08, "HSE06": 0.08}}, {"line": "In 3d of atom 21", "is": "the nearest metal to an H on metal", "neighbours": "O at 2.10, 2.11, 2.20 and 2.22 Å; H at 1.80 Å; nearest metal In at 3.28 Å", "from_the_defect_Å": 1.8, "in_the_perfect_film": "O at 2.09, 2.09, 2.09, 2.15 and 2.21 Å; nearest metal In at 3.14 Å", "moved_from_there_Å": 0.3, "initial-state_shift_in_r²SCAN_eV": 0.07, "of_which_the_change_from_the_perfect_film_eV": 0.18, "shift_with_the_hole_eV": {"r²SCAN": -0.11, "LAK": -0.12, "HSE06": -0.15}}], "other_atoms_within_4_Å": {"columns": "the atom (and its neighbours), its distance from the defect in Å, its initial-state shift in r²SCAN, and the change in that from the perfect film, in eV", "rows": ["In 33 (6 O) 2.45 0.70 0.20", "O 120 (In3Zn) 2.47 0.51 0.24", "Zn 67 (4 O) 2.60 0.28 0.48", "In 28 (5 O) 2.67 0.08 0.19", "O 161 (In3Zn) 2.69 -0.14 0.28", "O 76 (In4) 2.70 0.31 -0.02", "O 108 (In2Ga) 2.83 -0.14 0.05", "O 92 (In4) 3.00 0.76 0.01", "O 78 (In3Zn) 3.08 -0.32 -0.19", "O 148 (In3Zn) 3.24 0.01 -0.10", "In 32 (4 O) 3.34 0.56 0.11", "Zn 71 (4 O) 3.39 -0.22 0.16", "O 80 (InGaZn2) 3.45 -0.19 -0.09", "O 134 (In2Ga) 3.67 0.04 0.04", "O 84 (InZn2) 3.70 -0.52 -0.05", "Zn 57 (4 O) 3.92 -0.43 -0.01", "In 29 (5 O) 3.96 0.27 -0.07", "In 1 (6 O) 3.99 -0.28 0.15"]}, "initial-state_shifts_in_r²SCAN_of_the_cell's_98_O": {"mean_change_from_the_perfect_film_of_the_11_within_4_Å_eV": 0.08, "greatest_eV": {"here": 0.93, "at_the_same_sites_in_the_perfect_film": 0.89}, "number_over_+0.8_eV": {"here": 2, "at_the_same_sites_in_the_perfect_film": 2}}, "rough_addition_to_the_shifts_beside_the_defect_if_it_were_alone,_with_no_background_or_free_carriers,_as_a_point_charge_in_the_film's_calculated_static_permittivity_eV": 0.18, "mean_seconds_for_one_hole_on_16_vCPUs,_with_the_last_two_starting_from_r²SCAN's_orbitals": {"the start in PBEsol": 230, "r²SCAN": 392, "LAK": 518, "HSE06": 2696}, "run_times": ["r²SCAN ground state, with core levels and field gradients, in VASP, 2 runs (171 atoms): 644 to 954 s each on 16 vCPUs (AMD EPYC, Intel Xeon).", "single points with a core hole in r²SCAN, then LAK, then HSE06, in VASP, 2 runs (171 atoms): 3,486 to 4,187 s each on 16 vCPUs (AMD EPYC, Intel Xeon).", "LAK ground state, with core levels and field gradients, in VASP (171 atoms): 776 s on 16 vCPUs (AMD EPYC).", "HSE06 ground state, with core levels and field gradients, in VASP (171 atoms): 3,331 s on 16 vCPUs (AMD EPYC)."]}